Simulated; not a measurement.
{"formula": "C2H3N3S", "space_group": "P2_1/c", "property": "electric field gradients and quadrupole couplings", "method": {"name": "r²SCAN+rVV10", "program": "dft", "known_error": "In our tests on 74 crystals, 83 quadrupole couplings of various elements lay typically 10% from the measured ones, and within 25% four times in five, though small ones can be far off."}, "notes": ["The gradients are for atoms at rest. Vzz is the tensor's principal value of largest size. A coupling is the size of eQVzz/h, for the isotope's tabulated quadrupole moment Q (Stone, IAEA, INDC(NDS)-0833, 2021). A site's number counts its element's sites in the structure's order.", "Our tests had no ²H, and no ¹⁴N in a molecule. Where water or a CH₃, NH₃ or NH₄ group turns, a measured coupling is an average, and can be far smaller.", "The remaining notes are on the crystal's structure and ground state.", "In a crystal of molecules, the gap in r²SCAN+rVV10 was typically 35 to 45% narrower than by G₀W₀ in our tests."], "caution": "Some of these results are doubtful; see the notes after them.", "structure": {"cell": {"a": 5.468, "b": 13.285, "c": 6.304, "beta": 122.04}, "sites": [["C", "4e", 0.1091, 0.1706, -0.0012], ["C", "4e", 0.3527, 0.5916, 0.679], ["H", "4e", 0.3048, 0.2093, 0.0433], ["H", "4e", 0.2665, 0.073, 0.4938], ["H", "4e", 0.3017, 0.0084, 0.7583], ["N", "4e", 0.078, 0.1231, 0.1624], ["N", "4e", 0.1838, 0.5783, 0.4339], ["N", "4e", 0.3827, 0.0546, 0.6794], ["S", "4e", 0.1895, 0.6639, 0.8025]], "relaxed_in": "r²SCAN+rVV10", "starting_structure": "a measured one from the Crystallography Open Database"}, "values": {"sites": {"C1": {"Vzz_1e21_V_per_m2": -2.16, "asymmetry": 0.48}, "C2": {"Vzz_1e21_V_per_m2": -1.89, "asymmetry": 0.53}, "H1": {"Vzz_1e21_V_per_m2": 2.89, "asymmetry": 0.09, "isotope": "2H", "quadrupole_coupling_size_MHz": 0.2, "highest_NQR_line_MHz": 0.154}, "H2": {"Vzz_1e21_V_per_m2": 3.03, "asymmetry": 0.21, "isotope": "2H", "quadrupole_coupling_size_MHz": 0.209, "highest_NQR_line_MHz": 0.168}, "H3": {"Vzz_1e21_V_per_m2": 2.85, "asymmetry": 0.22, "isotope": "2H", "quadrupole_coupling_size_MHz": 0.197, "highest_NQR_line_MHz": 0.158}, "N1": {"Vzz_1e21_V_per_m2": -8.87, "asymmetry": 0.35, "Vzz_axis": "at 45° to its shortest bond (to C)", "isotope": "14N", "quadrupole_coupling_size_MHz": 4.38, "highest_NQR_line_MHz": 3.67}, "N2": {"Vzz_1e21_V_per_m2": 7.91, "asymmetry": 0.54, "Vzz_axis": "at 44° to its shortest bond (to C)", "isotope": "14N", "quadrupole_coupling_size_MHz": 3.91, "highest_NQR_line_MHz": 3.45}, "N3": {"Vzz_1e21_V_per_m2": -7.4, "asymmetry": 0.49, "Vzz_axis": "at 89° to the line to its nearest atom, an H", "isotope": "14N", "quadrupole_coupling_size_MHz": 3.66, "highest_NQR_line_MHz": 3.19}, "S": {"Vzz_1e21_V_per_m2": 16.0, "asymmetry": 0.81, "isotope": "33S", "quadrupole_coupling_size_MHz": 26.9, "highest_NQR_line_MHz": 14.8}}}, "ground_state": {"method": "r²SCAN+rVV10", "program": "dft", "energy_above_hull_meV_per_atom": 223, "magnetic_order": "none"}, "notes_on_the_results": {"notes": ["By Löwdin's projections, N1's p orbital along the axis of Vzz holds 1.53 electrons, and the two across it 1.11 each on average; N2's p orbital along the axis of Vzz holds 1.00 electrons, and the two across it 1.43 each on average; N3's p orbital along the axis of Vzz holds 1.66 electrons, and the two across it 1.29 each on average. These counts move charge from anions to cations, so they compare only between sites with like neighbours, and to about 0.03 electron. In our tests such counts followed large changes of a gradient, but not always those of about 10%.", "Where the asymmetry is near 1, Vzz's sign and axis say little."]}, "run_times": {"this_property": ["r²SCAN+rVV10 single point with electric field gradients (36 atoms, 96 k-points): 14 s on 16 vCPUs (AMD EPYC).", "r²SCAN+rVV10 single point (36 atoms, 96 k-points): 19 s on 16 vCPUs (AMD EPYC).", "Together these used 8.8 vCPU-minutes."]}}